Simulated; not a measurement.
{"formula": "Rb2AgNbS4", "space_group": "Fddd", "property": "point defect", "of": {"defect": "Ba on Rb's site"}, "method": {"name": "HSE06 supercell at one k-point, with the atoms held where r²SCAN+rVV10 left them after a search in PBEsol, and corrected for its size", "program": "VASP 6.6.1, with our DFT code for the band gap and the permittivities, and pydefect 0.10.1 for the correction"}, "notes": ["Charges from +1 to −1 were calculated, in a supercell of 48 atoms whose images lie 11.1 Å apart. There, at one mean-value k-point, away from Γ, VASP relaxed eleven defect structures with PBEsol, and then, with r²SCAN+rVV10, the best at each charge that the defect held. A relaxation stops, often at its first step in the second functional, once it is predicted to gain under 4 meV more in the first or 8 meV in the second, and that gain is counted. One that runs out of steps may have up to 50 meV left. The size correction (after Kumagai and Oba) uses a static permittivity of 5.6 to 7.9 by axis.", "Only the nearest neighbours are listed, so longer bonds may be left out.", "The remaining notes are on the crystal's structure and ground state.", "r²SCAN+rVV10 puts Cu's and Ag's filled d levels too high, so such a compound's gap is typically 0.6 to 1.1 eV too narrow, and can close."], "caution": "Some of these results are doubtful; see the notes after them.", "values": {"host_band_gap_eV": 3.13, "stable_charges": [1, 0], "further_charges_may_be_stable": true, "transition_levels": [{"charges": "+1/0", "above_valence_band_eV": null, "below_conduction_band_eV": null}]}, "structure": {"origin_choice": 2, "cell": {"a": 5.906, "b": 13.459, "c": 23.266}, "sites": [["Rb", "16g", 0.125, 0.125, 0.4443], ["Ag", "8a", 0.125, 0.125, 0.125], ["Nb", "8b", 0.125, 0.125, 0.625], ["S", "32h", 0.0917, 0.2737, 0.9322]], "relaxed_in": "r²SCAN+rVV10", "starting_structure": "a measured one from the Crystallography Open Database"}, "ground_state": {"method": "r²SCAN+rVV10", "program": "our DFT code", "energy_above_hull_meV_per_atom": 0, "magnetic_order": "none"}, "notes_on_the_results": {"notes": ["VASP then ran HSE06 on three of the defect's structures and on the perfect cell, with the atoms held. Those are the states that were stable in r²SCAN or might become so, and the hybrid hasn't tested any other charge. The valence-band top is the perfect cell's highest level, moved by r²SCAN's step from its k-point to the true top, and the gap of 3.1 eV is HSE06's by our DFT code.", "As the Fermi level rises through the gap, the defect's charge goes from +1 to 0. (+1/0) isn't settled: at a charge of 0, the study in r²SCAN, with self-interaction taken out, traps its electron, and the hybrid binds it less than that study does, and by under 0.6 eV if at all, on a structure from that study. It isn't known whether the defect can turn negative.", "Counting from the valence-band top, the study from r²SCAN+rVV10's energies, in the same gap, has (+1/0) at 2.29 eV. That study's energy at a charge of 0 isn't plain r²SCAN's, whose self-interaction tends to spread a carrier. The trapped electron's energy is taken from its orbital, as calculated in the same structure without that carrier.", "At a charge of +1, it has 8 S at 3.28 to 3.76 Å, 2 Ag at 3.92 to 3.95 Å and 2 Nb at 3.94 Å, where Rb had 8 S at 3.42 to 3.74 Å, 2 Ag at 4.01 Å and 2 Nb at 4.01 Å.", "With self-interaction taken out, the study in r²SCAN traps an electron 0.84 eV from the conduction-band bottom, at a charge of 0. Methods can differ by half an eV or more on such a carrier, even on one structure.", "At a charge of −1 the extra electrons spread widely from each of the search's usual starting structures that settled in PBEsol, whose conduction band lies too low. So four distorted starting structures were relaxed again at a k-point where that band lies 0.16 eV higher. None gave a settled structure with those electrons localised in the gap. A DX centre isn't ruled out.", "These further numbers aren't settled. A state at a charge of 0 isn't counted, since a carrier is bound less than in r²SCAN with its self-interaction taken out. If it is counted, then by HSE06's own states, at +1 and 0, (+1/0) lies 0.54 eV below the conduction-band bottom.", "No starting structure put a second electron into the first one's distortion, so a state with two may lie lower than any here, which would deepen its level or add one.", "HSE06 often makes so wide a gap too narrow, by a few tenths of an eV or, in the widest, by over 2 eV, so levels may lie further from one edge or both than is given, and one just inside the true gap may be missed."], "on_the_method": {"known_error": "Twenty donors' levels were 0.13 eV from measured ones on average, but the eight deeper than 0.1 eV were 0.3 off and the worst 1.2."}}, "run_times": {"this_property": ["Our DFT code, r²SCAN single point, 2 runs (16 atoms): 11 s (20 k-points) and 24 s (120 k-points) on 4 vCPUs (AMD EPYC).", "Our DFT code, r²SCAN single point with band energies (16 atoms, 20 k-points, bands at 64 k-points): 11 s on 16 vCPUs (AMD EPYC).", "Our DFT code, r²SCAN single point with band energies (16 atoms, 20 k-points, bands at 20 k-points): 22 s on 4 vCPUs (AMD EPYC).", "Our DFT code, HSE06 single point with band energies (16 atoms, 24 k-points, bands at 2 k-points): 3.4 min on 16 vCPUs (AMD EPYC).", "Our DFT code, r²SCAN single point with band energies (16 atoms, 75 k-points, bands at 4 k-points): 19 s on 4 vCPUs (AMD EPYC).", "Our DFT code, r²SCAN DFPT Γ-point phonons, permittivity and Born charges with their ground state (16 atoms, 40 k-points, further k-points of its own for the field's response): 55 s on 16 vCPUs (AMD EPYC).", "pydefect, finite-size charge corrections, 19 runs: 2 to 3 s each on 4 vCPUs, summing to 45 s.", "Its runs, timed or not, include those on the perfect crystal, and the semilocal search for the defect's structures."]}}